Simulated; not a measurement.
{"formula": "C8H8N2S", "space_group": "P-1", "property": "electric field gradients and quadrupole couplings", "method": {"name": "r²SCAN+rVV10", "program": "dft", "known_error": "In our tests on 74 crystals, 83 quadrupole couplings of various elements lay typically 10% from the measured ones, and within 25% four times in five, though small ones can be far off."}, "notes": ["The gradients are for atoms at rest. Vzz is the tensor's principal value of largest size. A coupling is the size of eQVzz/h, for the isotope's tabulated quadrupole moment Q (Stone, IAEA, INDC(NDS)-0833, 2021). A site's number counts its element's sites in the structure's order.", "Our tests had no ²H, and no ¹⁴N in a molecule. Where water or a CH₃, NH₃ or NH₄ group turns, a measured coupling is an average, and can be far smaller.", "The remaining notes are on the crystal's structure and ground state.", "In a crystal of molecules, the gap in r²SCAN+rVV10 was typically 35 to 45% narrower than by G₀W₀ in our tests."], "caution": "Some of these results are doubtful; see the notes after them.", "structure": {"cell": {"a": 6.677, "b": 7.496, "c": 7.931, "alpha": 72.67, "beta": 80.84, "gamma": 90.18}, "sites": [["C", "2i", 0.0265, 0.3527, 0.2244], ["C", "2i", 0.0439, 0.6981, 0.5783], ["C", "2i", 0.0832, 0.1935, 0.5435], ["C", "2i", 0.1578, 0.8052, 0.2198], ["C", "2i", 0.2454, 0.8435, 0.0415], ["C", "2i", 0.2829, 0.6958, 0.3403], ["C", "2i", 0.2867, 0.1403, 0.4714], ["C", "2i", 0.4631, 0.6527, 0.251], ["H", "2i", 0.0438, 0.2268, 0.1816], ["H", "2i", 0.0837, 0.5614, 0.8456], ["H", "2i", 0.1748, 0.4287, 0.1854], ["H", "2i", 0.1884, 0.9279, 0.9242], ["H", "2i", 0.2779, 0.0718, 0.3687], ["H", "2i", 0.3516, 0.047, 0.5804], ["H", "2i", 0.3903, 0.2642, 0.4087], ["H", "2i", 0.416, 0.4285, 0.6931], ["N", "2i", 0.0262, 0.1403, 0.7178], ["N", "2i", 0.2219, 0.6443, 0.5212], ["S", "2i", 0.4729, 0.7447, 0.0264]], "relaxed_in": "r²SCAN+rVV10", "starting_structure": "a measured one from the Crystallography Open Database"}, "values": {"sites": {"C1": {"Vzz_1e21_V_per_m2": 0.77, "asymmetry": 0.57}, "C2": {"Vzz_1e21_V_per_m2": 3.0, "asymmetry": 0.28}, "C3": {"Vzz_1e21_V_per_m2": 2.98, "asymmetry": 0.27}, "C4": {"Vzz_1e21_V_per_m2": 1.71, "asymmetry": 0.98}, "C5": {"Vzz_1e21_V_per_m2": -2.07, "asymmetry": 0.32}, "C6": {"Vzz_1e21_V_per_m2": 1.72, "asymmetry": 0.97}, "C7": {"Vzz_1e21_V_per_m2": 0.73, "asymmetry": 0.65}, "C8": {"Vzz_1e21_V_per_m2": -2.05, "asymmetry": 0.4}, "H1": {"Vzz_1e21_V_per_m2": 2.73, "asymmetry": 0.03, "isotope": "2H", "quadrupole_coupling_size_MHz": 0.189, "highest_NQR_line_MHz": 0.143}, "H2": {"Vzz_1e21_V_per_m2": 2.84, "asymmetry": 0.03, "isotope": "2H", "quadrupole_coupling_size_MHz": 0.196, "highest_NQR_line_MHz": 0.149}, "H3": {"Vzz_1e21_V_per_m2": 2.77, "asymmetry": 0.03, "isotope": "2H", "quadrupole_coupling_size_MHz": 0.191, "highest_NQR_line_MHz": 0.145}, "H4": {"Vzz_1e21_V_per_m2": 2.71, "asymmetry": 0.09, "isotope": "2H", "quadrupole_coupling_size_MHz": 0.187, "highest_NQR_line_MHz": 0.145}, "H5": {"Vzz_1e21_V_per_m2": 2.78, "asymmetry": 0.03, "isotope": "2H", "quadrupole_coupling_size_MHz": 0.192, "highest_NQR_line_MHz": 0.145}, "H6": {"Vzz_1e21_V_per_m2": 2.85, "asymmetry": 0.04, "isotope": "2H", "quadrupole_coupling_size_MHz": 0.197, "highest_NQR_line_MHz": 0.149}, "H7": {"Vzz_1e21_V_per_m2": 2.72, "asymmetry": 0.03, "isotope": "2H", "quadrupole_coupling_size_MHz": 0.188, "highest_NQR_line_MHz": 0.142}, "H8": {"Vzz_1e21_V_per_m2": 2.7, "asymmetry": 0.1, "isotope": "2H", "quadrupole_coupling_size_MHz": 0.186, "highest_NQR_line_MHz": 0.144}, "N1": {"Vzz_1e21_V_per_m2": -9.48, "asymmetry": 0.31, "Vzz_axis": "at 57° to its shortest bond (to C)", "isotope": "14N", "quadrupole_coupling_size_MHz": 4.68, "highest_NQR_line_MHz": 3.88}, "N2": {"Vzz_1e21_V_per_m2": -9.45, "asymmetry": 0.3, "Vzz_axis": "at 56° to its shortest bond (to C)", "isotope": "14N", "quadrupole_coupling_size_MHz": 4.67, "highest_NQR_line_MHz": 3.85}, "S": {"Vzz_1e21_V_per_m2": 14.0, "asymmetry": 0.03, "isotope": "33S", "quadrupole_coupling_size_MHz": 23.5, "highest_NQR_line_MHz": 11.8}}}, "ground_state": {"method": "r²SCAN+rVV10", "program": "dft", "energy_above_hull_meV_per_atom": 224, "magnetic_order": "none"}, "notes_on_the_results": {"notes": ["By Löwdin's projections, N1's p orbital along the axis of Vzz holds 1.60 electrons, and the two across it 1.14 each on average; N2's p orbital along the axis of Vzz holds 1.61 electrons, and the two across it 1.14 each on average. These counts move charge from anions to cations, so they compare only between sites with like neighbours, and to about 0.03 electron. In our tests such counts followed large changes of a gradient, but not always those of about 10%.", "Where the asymmetry is near 1, Vzz's sign and axis say little.", "The remaining notes are on the crystal's structure and ground state.", "Its volume ends 8% smaller than in the measured structure from which it began. The calculation leaves out thermal and zero-point expansion."]}, "run_times": {"this_property": ["r²SCAN+rVV10 single point with electric field gradients (38 atoms, 96 k-points): 22 s on 16 vCPUs (Intel Xeon).", "r²SCAN+rVV10 single point (38 atoms, 96 k-points): 36 s on 16 vCPUs (Intel Xeon).", "Together these used 15 vCPU-minutes."]}}